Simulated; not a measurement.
{"formula": "Pu2Pt3Si5", "space_group": "Ibam", "property": "relaxed structure and formation energy", "method": {"name": "r²SCAN", "program": "dft", "known_error": "On compounds of Pa to Cm in our tests, with or without rVV10, it missed over 50 measured formation enthalpies by 0.07 to 0.08 eV per atom and 147 volumes by 2.2% on average. Its competing phases and elements may have used any of our builds. Put on one zero, their energies agreed within 0.13 meV per atom in nine of ten, but about one magnetic run in fifty ended in another state."}, "notes": ["A learned potential took the relaxation's first steps, and DFT finished it. No distortion of lower symmetry was looked for, except any that an order of spins or orbitals brings, so the crystal may be unstable against one.", "In our tests the cohesive energies of 22 transition metals missed by 0.4 eV per atom on average, and a compound carries its elements' errors in proportion.", "In our tests the cohesive energies of Th to Cm missed by up to 1 eV per atom.", "The density takes Pu's mass number as 244.", "The states at the Fermi level are averaged over about 0.1 eV.", "A label such as Pt1 counts that element's sites, in the structure's order.", "Our list of phases has no other structure of this formula, so none was compared.", "A partly filled 5f shell has several states in r²SCAN, and a calculation can end in one that is up to 0.1 eV per atom above the lowest, with another gap and another ranking of the magnetic orders. In our tests, r²SCAN's volumes for metals with moments on plutonium ran from 6% too small to 10% too large.", "The moments on plutonium are the spins alone, without the orbital moment, which opposes the spin and is usually as large or larger. The real moments on plutonium, and their order, may be quite different, and in many such metals they vanish. With five 5f electrons plutonium's real moment is about 1 μB at most, and with six it is zero, so a larger spin here doesn't mean a larger real moment.", "Plutonium has no stable isotope, so this crystal is radioactive.", "DFT can miss strong correlation in the 5f bands of plutonium, so the real states at the Fermi level may be quite different.", "r²SCAN can give a metal moments that are too large, or that the real one lacks, and can choose the wrong order."], "values": {"formation_energy_eV_per_atom": -0.936, "energy_above_hull_meV_per_atom": 0, "cohesive_energy_eV_per_atom": 5.62, "band_gap_eV": 0.0, "states_at_fermi_level_per_eV_per_atom": 0.49, "unenhanced_sommerfeld_coefficient_mJ_per_K2_per_mol_of_atoms": 1.15, "density_g_per_cm3": 11.65, "volume_Å3_per_atom": 17.29, "magnetic_order": "antiferromagnetic", "kind_of_order_is_decided_in_this_method": true, "net_moment_μB_per_formula_unit": 0.0, "formation_energy_with_spin_orbit_eV_per_atom": -0.918, "band_gap_with_spin_orbit_eV": 0.0, "states_at_fermi_level_with_spin_orbit_per_eV_per_atom": 0.47, "dimensions_of_bonding": 3, "is_polar": false, "nearest_neighbours_Å": {"Pt–Si": 2.4, "Pu–Si": 3.0}, "neighbours": {"Pu": "10 Si at 3.00 to 3.29 Å and 7 Pt at 3.10 to 3.42 Å", "Pt1": "6 Si (4 at 2.49 and 2 at 2.61 Å), 2 Pt at 3.04 Å and 4 Pu at 3.42 Å", "Pt2": "5 Si (1 at 2.40, 2 at 2.43 and 2 at 2.45 Å) and 4 Pu (1 at 3.10, 2 at 3.26 and 1 at 3.28 Å)", "Si1": "4 Pt at 2.45 Å, 4 Si (2 at 3.04 and 2 at 3.11 Å) and 4 Pu at 3.12 Å", "Si2": "3 Pt (2 at 2.43 and 1 at 2.61 Å), 2 Si at 2.51 Å and 4 Pu (2 at 3.20 and 2 at 3.29 Å) [3 more Si at 3.04 to 3.11 Å]", "Si3": "3 Pt (1 at 2.40 and 2 at 2.49 Å), 2 Si at 2.51 Å and 4 Pu (1 at 3.00, 1 at 3.06 and 2 at 3.26 Å)"}, "lowest_mixture_of_other_formulas": [{"formula": "PuPt2Si2", "space_group": "P4/nmm", "share_of_atoms": 0.5, "formation_energy_eV_per_atom": -1.047, "structure_is_from": "the Materials Project"}, {"formula": "PuPtSi2", "space_group": "Cmcm", "share_of_atoms": 0.4, "formation_energy_eV_per_atom": -0.936, "structure_is_by_analogy": true}, {"formula": "Si", "share_of_atoms": 0.1}], "energy_above_that_mixture_meV_per_atom": -37}, "structure": {"cell": {"a": 9.966, "b": 11.436, "c": 6.07}, "sites": [["Pu", "8j", 0.2303, 0.3705, 0], ["Pt", "4a", 0, 0, 0.25], ["Pt", "8j", 0.1104, 0.6374, 0], ["Si", "4b", 0.5, 0, 0.25], ["Si", "8g", 0, 0.2278, 0.25], ["Si", "8j", 0.1508, 0.1119, 0]], "relaxed_in": "r²SCAN", "before_relaxation": {"source": "a calculated one from the Materials Project", "space_group": "Ibam", "cell": {"a": 9.986, "b": 11.377, "c": 6.049}, "sites": [["Pu", "8j", 0.2289, 0.3695, 0], ["Pt", "4a", 0, 0, 0.25], ["Pt", "8j", 0.111, 0.6384, 0], ["Si", "4b", 0.5, 0, 0.25], ["Si", "8g", 0, 0.2261, 0.25], ["Si", "8j", 0.153, 0.1116, 0]]}}, "measured": ["The measured magnetic order is ferromagnetic, down to 2 K, by magnetisation, on small crystals embedded in PtSi and Si (Griveau et al., arXiv:1312.1576, 2013).", "The measured Curie temperature is 58 K, from the heat capacity, on a single crystal (Griveau et al., arXiv:1312.1576, 2013).", "A real order can be non-collinear, or repeat over a longer distance than any of the few arrangements that are calculated."], "notes_on_the_results": {"notes": ["The values with spin–orbit coupling rest on a further run, with no atom moved and the spins started along c. All the others leave it out. With Pa to Cm we haven't tested the coupling's effect on the formation energy against measurement, and it can differ much between functionals and between programs. The coupling's change in the states at the Fermi level is only rough, above all near a band's edge, since its tetrahedra aren't corrected for the bands' curvature.", "The hull is built from a list of measured and predicted phases of these elements, in the same method. Most of those were relaxed by a learned potential and then loosely by DFT, which in a few left the potential's cell as it was. Where a further search of such a phase's structure and magnetic order ended lower and lowers the hull, that result counts.", "The formation energy is relative to distorted δ-Pu (not its usual form, antiferromagnetic in r²SCAN, unlike the real metal), fcc Pt and diamond Si.", "The relaxed crystal is itself among the listed phases, one from the Materials Project, and the Materials Project or the COD lists a sample in its space group."]}, "run_times": {"relaxation_and_ground_state": ["The learned potential PET-OMat, first guess at the structure, which DFT may not use (20 atoms): 9 s on 4 vCPUs (AMD EPYC).", "r²SCAN single point (20 atoms, 32 k-points, spin-polarised): 15 min on 4 vCPUs (Intel Xeon).", "r²SCAN single point, 10 runs (spin-polarised): from 32 s (20 atoms, 96 k-points, light settings) to 8.8 min (40 atoms, 54 k-points, light settings) on 16 vCPUs, summing to 31 min.", "r²SCAN single point, 7 runs (40 atoms, spin-polarised): from 3.4 min (48 k-points, light settings) to 36 min (144 k-points) on 32 vCPUs, summing to 2.0 h.", "r²SCAN relaxation, with its SCF unconverged, 2 runs (144 k-points, spin-polarised): 4.4 min (20 atoms) and 6.7 min (40 atoms) on 16 vCPUs.", "r²SCAN relaxation, 2 runs (spin-polarised): 10 min (20 atoms, 144 k-points, 6 steps) and 19 min (40 atoms, 60 k-points, 5 steps) on 16 vCPUs.", "r²SCAN relaxation (40 atoms, 60 k-points, spin-polarised, 5 steps): 78 min on 32 vCPUs (Intel Xeon).", "r²SCAN single point, with its SCF unconverged, 2 runs (40 atoms, spin-polarised): 6.5 min (144 k-points) and 11 min (48 k-points, light settings) on 16 vCPUs.", "r²SCAN relaxation, unfinished (40 atoms, 144 k-points, spin-polarised): 5.0 h on 32 vCPUs (Intel Xeon).", "r²SCAN single point with band energies (40 atoms, 144 k-points, bands at 87 k-points, spin-polarised): 25 min on 32 vCPUs (Intel Xeon).", "r²SCAN single point with density of states (40 atoms, 45 k-points, 360-point k-mesh for the density of states, spin-polarised): 8.8 min on 16 vCPUs (AMD EPYC).", "r²SCAN+SOC single point with density of states (40 atoms, 45 k-points, 360-point k-mesh for the density of states): 40 min on 16 vCPUs (AMD EPYC).", "Together these used 316 vCPU-hours."]}}